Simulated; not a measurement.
{"formula": "RaMnOsO6", "space_group": "C2", "property": "relaxed structure and formation energy", "method": {"name": "r²SCAN+U (U = 1.7 eV on Mn)", "program": "dft", "known_error": "On oxides and halides with a U in our tests, it missed measured formation enthalpies by 0.03 eV per atom and volumes by 1% on average."}, "notes": ["DFT took every step of the relaxation. No distortion of lower symmetry was looked for, except any that an order of spins or orbitals brings, so the crystal may be unstable against one.", "The values with spin–orbit coupling rest on a further run, with no atom moved and the spins started along c. All the others leave it out.", "The hull is built from a list of measured and predicted phases of these elements, in the same method. Most of those were relaxed by a learned potential and then loosely by DFT, which in a few left the potential's cell as it was.", "The energies of the metals with a U, and of O₂, F₂ and Cl₂, each have a shift that is fitted to measured formation enthalpies.", "A label such as O1 counts that element's sites, in the structure's order.", "The formation energy is relative to bcc Ra, Mn's fitted energy, hcp Os and O₂'s fitted energy.", "Nearly all the compounds of Ra from which the hull is built are copies of like elements' compounds, so a missing competing phase is likelier than usual.", "Radium has no stable isotope, so this crystal is radioactive.", "Its gap is called direct or indirect in the zone of the magnetic cell, which is twice as large as the crystal's primitive cell and folds its bands.", "The magnetic orders were compared without spin–orbit coupling, which is strong on Os, and can change which is lowest.", "r²SCAN+U can choose the wrong magnetic order, or give one to a crystal that really has none."], "caution": "Some of these results are doubtful; see the notes after them.", "values": {"formation_energy_eV_per_atom": -1.932, "energy_above_hull_meV_per_atom": 0, "band_gap_eV": 0.42, "gap_is_direct": false, "least_direct_gap_eV": 0.44, "density_g_per_cm3": 7.0, "volume_Å3_per_atom": 14.95, "magnetic_order": "antiferromagnetic", "kind_of_order_is_decided_in_this_method": false, "net_moment_μB_per_formula_unit": 0.0, "formation_energy_with_spin_orbit_eV_per_atom": -1.936, "band_gap_with_spin_orbit_eV": 0.39, "dimensions_of_bonding": 3, "is_polar": true, "nearest_neighbours_Å": {"Os–O": 1.88, "Mn–O": 1.89, "Ra–O": 2.73}, "neighbours": {"Ra": "6 O (2 at 2.73, 2 at 2.74 and 2 at 2.80 Å) [RaO₆ octahedron, angles 78 to 104°; 4 more O at 3.54 to 3.64 Å]", "Mn": "6 O (4 at 1.89 and 2 at 1.92 Å) [MnO₆ octahedron, angles 78 to 101°]", "Os": "6 O (2 at 1.88, 2 at 1.93 and 2 at 1.94 Å) [OsO₆ octahedron, angles 76 to 106°]", "O1": "1 Mn at 1.89 Å, 1 Os at 1.93 Å (Mn–O–Os 103°) and 1 Ra at 2.74 Å", "O2": "1 Mn at 1.89 Å, 1 Os at 1.94 Å (Mn–O–Os 101°) and 1 Ra at 2.73 Å", "O3": "1 Os at 1.88 Å, 1 Mn at 1.92 Å (Os–O–Mn 102°) and 1 Ra at 2.80 Å"}, "shortest_distances_of_other_pairs_Å": {"Mn–Os": 2.96}, "lowest_mixture_of_other_formulas": [{"formula": "Ra2Os3O10", "space_group": "C2/m", "share_of_atoms": 0.365, "formation_energy_eV_per_atom": -1.827, "structure_is_by_analogy": true}, {"formula": "RaMn8O16", "space_group": "P-1", "share_of_atoms": 0.347, "formation_energy_eV_per_atom": -2.059, "structure_is_by_analogy": true}, {"formula": "Ra2OsO6", "space_group": "Fm-3m", "share_of_atoms": 0.219, "formation_energy_eV_per_atom": -2.136, "structure_is_by_analogy": true}, {"formula": "OsO4", "space_group": "C2/c", "share_of_atoms": 0.069, "formation_energy_eV_per_atom": -1.141, "structure_is_from": "the Materials Project"}], "energy_above_that_mixture_meV_per_atom": -4}, "structure": {"cell": {"a": 5.2, "b": 8.799, "c": 5.881, "beta": 91.26}, "sites": [["Ra", "2a", 0, 0, 0], ["Mn", "2b", 0, 0.6713, 0.5], ["Os", "2b", 0, 0.332, 0.5], ["O", "4c", 0.1108, 0.5048, 0.6788], ["O", "4c", 0.1949, 0.8077, 0.6817], ["O", "4c", 0.2036, 0.203, 0.6843]], "relaxed_in": "r²SCAN+U (U = 1.7 eV on Mn)", "before_relaxation": {"source": "a guess, made by putting other elements into another crystal's structure, with its cell estimated from like compounds, by learned potentials and a fit to DFT's volumes", "space_group": "P1", "cell": {"a": 5.099, "b": 5.17, "c": 5.676, "alpha": 90, "beta": 91.68, "gamma": 118.58}, "sites": [["Ra", "1a", 0, 0, 0], ["Mn", "1a", 0.3321, 0.674, 0.5016], ["Os", "1a", 0.6674, 0.3301, 0.5001], ["O", "1a", 0.0112, 0.4035, 0.6886], ["O", "1a", 0.3835, 0.396, 0.3139], ["O", "1a", 0.3921, 0.0024, 0.6918], ["O", "1a", 0.5988, 0.9964, 0.313], ["O", "1a", 0.6136, 0.6155, 0.6878], ["O", "1a", 0.9955, 0.6142, 0.3114]]}}, "notes_on_the_results": {"notes": ["The crystal's relaxation began in space group P1 with 9 atoms in the primitive cell, and ended within 0.03 Å of the higher symmetry of space group C2.", "Through its 6 O, Ra shares corners with 6 Mn and 6 Os. Through its 6 O, Mn shares edges with 3 Os, and corners with 6 Ra. Through its 6 O, Os shares edges with 3 Mn, and corners with 6 Ra.", "No other structure of this formula was found to lie lower.", "The magnetic order is undecided, since the lowest states are too close to rank with confidence.", "The gap depends on the order: in r²SCAN+U and on the same k-points, another state, with a net moment of 1.0 μB per formula unit, has a gap that is 0.13 eV narrower.", "Occupations of the d shells' natural orbitals, out of 1 for each spin, with U = 1.7 eV on Mn: Mn, majority 0.99 × 3, 0.48, 0.47 and minority 0.33, 0.31, 0.16 × 2, 0.11.", "The electrons with a U may settle in several states, and this is the lowest that a search found in this cell.", "Spin–orbit coupling changes the gap by at most a third, and on average narrows the direct gaps by under a third of the least one, so the bands are taken not to be inverted by it.", "The crystal has moments on Os, which has no U, and in our tests on such compounds the gap in r²SCAN+U was typically a third of HSE06's."]}, "run_times": {"relaxation_and_ground_state": ["r²SCAN+U single point, 19 runs: from 33 s to 98 s (both of those: 9 atoms, 80 k-points, spin-polarised) on 4 vCPUs, summing to 20 min.", "r²SCAN+U single point, 25 runs (spin-polarised): from 12 s (18 atoms, 60 k-points, light settings) to 52 s (9 atoms, 384 k-points) on 16 vCPUs, summing to 11 min.", "r²SCAN+U search for the lowest filling of the orbitals, 2 runs (spin-polarised, light settings): 20 s (9 atoms, 3×3×3 k-mesh) and 37 s (18 atoms, 12 k-points) on 4 vCPUs.", "r²SCAN+U relaxation, 8 runs (spin-polarised): from 55 s (9 atoms, 315 k-points, 2 steps) to 11 min (9 atoms, 336 k-points, 13 steps) on 16 vCPUs, summing to 35 min.", "r²SCAN+U single point with band energies, 4 runs (18 atoms, spin-polarised): from 57 s (50 k-points, bands at 14 k-points) to 5.5 min (168 k-points, bands at 314 k-points) on 16 vCPUs (Intel Xeon), summing to 9.7 min.", "r²SCAN+U+SOC single point with band energies, 2 runs (18 atoms, 50 k-points): 4.1 min (bands at 14 k-points) and 34 min (with a search for the band edges over many further k-points) on 16 vCPUs (Intel Xeon).", "Together these used 26 vCPU-hours."]}}